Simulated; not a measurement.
{"formula": "ZnCoAl4O8", "space_group": "F-43m", "property": "orbital make-up of the electronic states", "method": {"name": "r²SCAN+U (U = 2.3 eV on Co), with Löwdin's projections of the states", "program": "our DFT code", "known_error": "In our tests on eleven compounds of Cr to Ni, VASP's U, which acts on other orbitals than our DFT code's, gave the d states 1 to 9 points more of the valence edge, in one made the lowest empty state another band's, and moved the d states' centre up by up to 0.4 eV and the anion's p down by up to 0.6 in the five where those were compared, while another choice of orbitals often changes a share by 10 to 60% of itself."}, "notes": ["Our DFT code projects the states on free atoms' orbitals, made orthogonal by Löwdin's method, and our own script averages over energy, so counts and shares are approximate.", "A shell's centre is the mean energy of the middle 80% of its filled states, over all its element's atoms, and its marks are the means around their 10% and 90% points. Its count includes its share of the bonds, so a formally empty shell has one too.", "What a shell has below the lowest energy that is counted, as in the 2s bands of N, O and F, is left out, so its count can be short.", "In our tests against measurement (in arXiv:1505.05245 and arXiv:2007.11150), r²SCAN put the d states of Zn and Cd 1.6 to 3.2 eV too high.", "Energies are from the valence-band top, and states are counted down to −12 eV, or −17 for Zn 3d. A shell may have gaps between its marks, so its centre is a mean and needn't be a level. Weight in a distant band can pull a mark far out, and the centre too.", "The U lowers the filled states of the shell that it acts on and raises the empty ones, so these figures depend on its size.", "The shares of the highest filled and the lowest empty state are means over any states that are degenerate with them. Those within 0.3 eV can differ, since a flatter band nearby can outweigh that state.", "The rest of the states lies in shells that aren't named, such as most elements' outer s, or in no orbital, as between the atoms. At the lowest empty state it is so large that the named shells are a poor description. Most metals' empty p shells aren't projected on, so their neighbours' counts and shares take in part of that weight.", "The remaining notes are on the crystal's structure and ground state.", "In our tests on oxides, the gap in r²SCAN with a U missed measured ones by 0.5 eV on average, and was about as often too wide as too narrow.", "r²SCAN+U can choose the wrong magnetic order, or give one to a crystal that really has none."], "caution": "The crystal's structure or ground state is in some doubt; see the notes after the results.", "structure": {"cell": {"a": 8.093}, "sites": [["Zn", "4a", 0, 0, 0], ["Co", "4c", 0.25, 0.25, 0.25], ["Al", "16e", 0.6249, 0.6249, 0.6249], ["O", "16e", 0.3896, 0.3896, 0.3896], ["O", "16e", 0.8608, 0.8608, 0.8608]], "relaxed_in": "r²SCAN+U (U = 2.3 eV on Co)", "starting_structure": "a calculated one, made by putting other elements into a structure from the Materials Project or the Crystallography Open Database and relaxing it with the learned potential PET-OMat"}, "values": {"filled_shells": {"Zn 3d": {"electrons_per_atom": 9.9, "centre_eV": -4.61, "lower_mark_eV": -6.1, "upper_mark_eV": -2.3}, "Co 3d": {"electrons_per_atom": 7.2, "centre_eV": -2.19, "lower_mark_eV": -5.2, "upper_mark_eV": -0.1}, "Al 3p": {"electrons_per_atom": 0.7, "centre_eV": -4.57, "lower_mark_eV": -6.3, "upper_mark_eV": -2.4}, "O 2p": {"electrons_per_atom": 5.2, "centre_eV": -3.58, "lower_mark_eV": -6.4, "upper_mark_eV": -1.4}}, "shares_within_0.3_eV_of_the_valence_band_top_percent": {"Co 3d": 77, "O 2p": 21, "Al 3p": 1, "the rest": 1}, "shares_within_0.3_eV_of_the_conduction_band_bottom_percent": {"Co 3d": 83, "O 2p": 7, "Al 3p": 2, "the rest": 8}, "shares_of_the_highest_filled_state_percent": {"Co 3d": 74, "O 2p": 25, "Al 3p": 1, "the rest": 1}, "shares_of_the_lowest_empty_state_percent": {"O 2p": 2, "the rest": 98}}, "ground_state": {"method": "r²SCAN+U", "program": "our DFT code", "energy_above_hull_meV_per_atom": 1, "magnetic_order": "antiferromagnetic"}, "notes_on_the_results": {"notes": ["The remaining notes are on the crystal's structure and ground state.", "The electrons with a U may settle in several states, and this is the lowest that a search found in this cell."]}, "run_times": {"this_property": ["Our DFT code, r²SCAN+U single point with density of states (28 atoms, 75 k-points, 700-point k-mesh for the density of states, spin-polarised): 76 s on 16 vCPUs (AMD EPYC)."]}}